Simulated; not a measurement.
{"material": "amorphous SiO₂/largely crystalline HfO₂ with an oxide layer of 75% Ag and 25% Sr", "family": "dipole layers between amorphous silica and largely crystalline hafnia", "design": {"dopant": "Ag", "codopant": "Sr", "share": 25}, "added_cations_1e14_per_cm2": {"Ag": 5.44, "Sr": 1.81}, "method": "Learned potentials made this structure. NEP89 quenched the two films, and PET-MAD relaxed them, and then, with every mass set to 25 u, melted the middle of the stack at 5000 K, held it at 3200 K for 4.5 ps, cooled it to 1400 K in 9 ps and then to 100 K, and relaxed it. r²SCAN at 500 eV (PAW, Γ point, dipole correction) then relaxed it for up to 12 steps, towards 0.12 eV/Å. Atoms tagged 0 stayed where the potentials put them, and those tagged 2 moved as one body. The undoped stacks' and crystalline oxides' values were calculated beforehand in the DFT code, with the same PAW files. A threshold shift is the vacuum step of a blank, which is the same stack with a layer of HfO₂, less this stack's.", "check_against_measurements": "This method missed its check: for six elements, differences between mean shifts were 0.32 V off, where 0.25 was allowed and predicting no change gives 0.44. That supports a large change's direction, and not its size. The other quantities are unchecked. No measured shift was compared for Ag. Measured with Sr alone, in other stacks: the most negative of five caps of unknown dose (Kirsch et al., Applied Physics Letters, 2008), whose shifts were 0.25 to 0.6 V in size (Sivasubramani et al., VLSI Symposium 2007).", "limits": "There is no silicon channel, gate metal or fixed charge, and the layer was put at the interface by hand. The potentials have no explicit long-range electrostatics. PET-MAD's energies favour large dipoles more than r²SCAN's do, so it probably exaggerates differences between layers. The slab's free faces can set its gap. The melt's height is fixed by an assumed volume for each oxide, which the added thickness mostly repeats.", "note": "This is one small glass. Its step scatters from glass to glass by 0.6 to 1.2 V, depending on the layer, so only the mean of many is a prediction. A state's shares are as the DFT code divides it among the atoms, and another division would give other shares.", "zero_of_the_shifts": "The blank only adds HfO₂ to HfO₂, which should shift nothing, yet its vacuum step lies 0.26 ± 0.05 V from that of the stack with no layer, for an unknown cause. So the zero of these shifts is unsure by about that much, and those from the blank were mostly more negative than the measured ones.", "threshold_shift_of_all_cells_V": {"mean": -1.051, "standard_error": 0.075, "cells": 123, "mean_from_the_stack_with_no_layer": -0.787}, "r2SCAN": {"vacuum_step_hafnia_less_silica_eV": -0.422, "slab_gap_eV": 2.348, "highest_filled_state_shares": {"O": 0.49, "Si": 0.0, "Hf": 0.03, "Ag": 0.46, "Sr": 0.02}, "lowest_empty_state_shares": {"O": 0.42, "Si": 0.07, "Hf": 0.01, "Ag": 0.49, "Sr": 0.01}, "threshold_shift_V": -0.604, "largest_force_left_eV_per_angstrom": 0.054, "dopants": {"Ag": {"effective_coordination_number": 2.46, "oxygen_bond_angstrom": 2.209, "share_of_its_oxygens_on_Si": 0.6, "share_of_its_oxygens_on_Hf": 0.47}, "Sr": {"effective_coordination_number": 5.0, "oxygen_bond_angstrom": 2.512, "share_of_its_oxygens_on_Si": 0.4, "share_of_its_oxygens_on_Hf": 0.7}}, "Si_O_Si_bridges": 44, "oxygens_on_one_Si": 8, "O_O_bonds": 0}, "structure_from_the_learned_potentials": {"cell_angstrom": [10.5, 10.5, 29.0], "elements": "O Si O Si O O O O O O Si O Si O O O O Si O Si O O O Si O O Si O O O O Si Si Si O O Si O Si O O O O O O O Si Si Si O Si O Si Si O Si O O O O Si O Si Si O O O O O O Si O O Hf O O O O O O O Hf O O Hf O O Hf Hf Hf Hf O O O O O Hf O O O O O Hf O Hf Hf Hf O Hf O Hf Hf O O O Hf O Hf Hf O O O O Hf O O O O O O Hf O O Hf O O Hf O O Hf Hf O O O O Ag Sr Ag Ag Ag O Ag O O Sr O Ag", "tags": "1000110001011011010110111001100111110001110011100010011110000100000001001121121222111222111222112121122121211221121121122122122221122211211222111111111111111", "positions_angstrom": [[0.976, 3.264, 10.432], [8.499, 0.38, 6.603], [6.005, 5.307, 8.196], [9.253, 5.872, 7.138], [7.253, 2.091, 12.468], [7.27, 3.947, 9.849], [2.183, 1.842, 8.384], [8.112, 10.235, 8.046], [0.698, 2.908, 6.464], [6.36, 9.041, 9.747], [9.8, 2.844, 7.311], [0.257, 5.958, 10.25], [0.939, 1.882, 9.533], [5.594, 0.103, 7.577], [1.444, 10.497, 16.233], [8.919, 0.49, 10.943], [1.512, 9.627, 8.053], [5.964, 8.905, 11.343], [10.091, 1.973, 8.647], [9.558, 7.057, 9.946], [4.58, 3.877, 10.132], [7.318, 10.379, 5.591], [6.602, 1.036, 9.946], [2.753, 0.94, 16.591], [6.805, 10.052, 12.142], [7.854, 5.862, 6.306], [1.434, 7.113, 6.289], [0.013, 9.816, 12.681], [2.508, 8.402, 10.014], [1.994, 0.681, 6.024], [9.397, 4.352, 7.677], [3.408, 7.946, 11.23], [10.239, 10.044, 11.149], [2.485, 5.999, 13.157], [4.362, 6.68, 10.804], [6.152, 7.553, 12.256], [5.011, 2.874, 6.388], [5.503, 6.865, 6.088], [4.252, 7.87, 6.096], [8.258, 6.442, 10.728], [4.364, 9.239, 11.521], [0.909, 0.524, 10.42], [9.069, 6.907, 8.402], [4.816, 9.271, 5.38], [9.957, 8.582, 10.352], [4.131, 5.63, 13.101], [7.832, 4.89, 11.031], [2.5, 8.381, 8.444], [2.096, 2.129, 6.78], [8.59, 2.023, 6.581], [5.308, 6.117, 12.048], [5.71, 4.23, 5.807], [5.738, 3.947, 9.072], [0.401, 4.614, 11.162], [9.303, 4.3, 11.664], [7.445, 0.95, 11.401], [1.48, 4.976, 12.336], [1.685, 7.072, 7.908], [0.053, 6.23, 6.17], [9.991, 10.393, 6.297], [1.025, 9.971, 6.523], [6.543, 5.055, 12.064], [6.66, 10.376, 8.759], [6.28, 5.552, 6.594], [3.852, 8.416, 7.563], [5.303, 1.534, 5.506], [3.381, 3.003, 6.354], [5.571, 2.79, 7.933], [1.128, 8.597, 5.694], [2.347, 2.292, 17.494], [5.718, 0.02, 5.954], [2.946, 6.941, 5.603], [1.2, 2.568, 19.838], [8.055, 9.302, 17.992], [6.435, 9.183, 21.8], [8.262, 3.205, 15.889], [6.332, 7.99, 17.875], [6.432, 3.936, 21.801], [2.859, 5.019, 18.117], [8.185, 3.61, 23.612], [8.184, 8.862, 23.613], [4.682, 5.051, 22.095], [3.027, 8.002, 17.861], [1.249, 10.49, 19.856], [9.87, 1.366, 19.497], [9.933, 9.184, 21.797], [1.191, 1.168, 23.56], [8.183, 10.299, 22.087], [1.123, 3.918, 18.364], [2.91, 1.411, 19.54], [8.226, 3.807, 17.789], [9.936, 1.21, 21.606], [4.685, 1.168, 23.559], [2.931, 3.938, 21.802], [3.885, 1.094, 15.533], [9.904, 10.418, 18.083], [4.685, 10.298, 22.088], [1.203, 7.77, 19.662], [1.182, 3.608, 23.62], [6.654, 5.234, 17.969], [8.128, 0.076, 19.9], [6.434, 6.461, 21.61], [2.933, 7.714, 23.191], [8.244, 5.352, 19.979], [2.933, 2.461, 23.187], [4.905, 4.131, 18.053], [9.934, 2.464, 23.188], [2.457, 7.506, 12.458], [1.168, 9.192, 18.206], [1.179, 8.861, 23.614], [1.184, 5.049, 22.094], [9.918, 6.594, 19.42], [4.684, 4.218, 16.144], [2.936, 1.214, 21.6], [6.334, 10.499, 18.032], [2.958, 6.591, 19.487], [4.679, 3.608, 23.615], [6.56, 6.612, 19.474], [4.747, 9.14, 18.44], [9.937, 3.933, 21.801], [8.177, 1.171, 23.557], [1.14, 5.268, 19.959], [1.19, 6.421, 23.564], [1.182, 10.3, 22.086], [10.155, 7.912, 17.638], [2.938, 6.464, 21.607], [2.932, 9.189, 21.805], [9.933, 6.46, 21.61], [8.185, 6.42, 23.565], [9.976, 5.136, 17.923], [6.408, 1.44, 19.43], [6.432, 1.211, 21.601], [4.685, 8.858, 23.613], [6.435, 7.712, 23.192], [6.383, 2.686, 17.751], [8.181, 2.57, 19.486], [9.934, 7.716, 23.189], [4.758, 5.328, 19.868], [4.688, 7.793, 19.86], [6.432, 2.463, 23.185], [8.186, 5.05, 22.092], [4.684, 6.418, 23.569], [3.184, 0.042, 17.961], [4.653, 0.048, 19.993], [8.286, 7.829, 19.471], [4.073, 1.742, 10.172], [9.735, 1.076, 15.863], [0.619, 6.99, 15.99], [1.251, 9.248, 14.317], [8.563, 3.384, 13.777], [8.237, 9.726, 16.074], [3.757, 6.244, 16.116], [10.073, 2.596, 17.818], [1.99, 6.145, 14.655], [5.805, 2.448, 15.166], [4.535, 2.565, 19.436], [7.54, 9.704, 14.159]]}, "structure_after_r2SCAN": {"cell_angstrom": [10.5, 10.5, 29.0], "elements": "O Si O Si O O O O O O Si O Si O O O O Si O Si O O O Si O O Si O O O O Si Si Si O O Si O Si O O O O O O O Si Si Si O Si O Si Si O Si O O O O Si O Si Si O O O O O O Si O O Hf O O O O O O O Hf O O Hf O O Hf Hf Hf Hf O O O O O Hf O O O O O Hf O Hf Hf Hf O Hf O Hf Hf O O O Hf O Hf Hf O O O O Hf O O O O O O Hf O O Hf O O Hf O O Hf Hf O O O O Ag Sr Ag Ag Ag O Ag O O Sr O Ag", "tags": "1000110001011011010110111001100111110001110011100010011110000100000001001121121222111222111222112121122121211221121121122122122221122211211222111111111111111", "positions_angstrom": [[1.052, 3.214, 10.359], [8.499, 0.38, 6.603], [6.005, 5.307, 8.196], [9.253, 5.872, 7.138], [7.362, 2.039, 12.402], [7.302, 3.901, 9.771], [2.183, 1.842, 8.384], [8.112, 10.235, 8.046], [0.698, 2.908, 6.464], [6.362, 9.012, 9.692], [9.8, 2.844, 7.311], [0.319, 5.916, 10.17], [0.95, 1.83, 9.502], [5.594, 0.103, 7.577], [1.931, 9.963, 15.771], [8.922, 0.391, 10.855], [1.512, 9.627, 8.053], [5.988, 8.846, 11.288], [10.091, 1.973, 8.647], [9.614, 7.022, 9.932], [4.613, 3.924, 10.166], [7.318, 10.379, 5.591], [6.588, 1.02, 9.941], [3.256, 0.407, 16.063], [6.828, 9.987, 12.083], [7.854, 5.862, 6.306], [1.434, 7.113, 6.289], [0.033, 9.9, 12.71], [2.517, 8.36, 10.015], [1.994, 0.681, 6.024], [9.397, 4.352, 7.677], [3.471, 7.852, 11.17], [10.265, 10.019, 11.152], [2.648, 5.761, 13.029], [4.446, 6.638, 10.673], [6.211, 7.469, 12.153], [5.011, 2.874, 6.388], [5.503, 6.865, 6.088], [4.252, 7.87, 6.096], [8.34, 6.374, 10.713], [4.392, 9.154, 11.5], [0.923, 0.49, 10.408], [9.069, 6.907, 8.402], [4.816, 9.271, 5.38], [10.028, 8.52, 10.405], [4.263, 5.436, 12.895], [7.907, 4.814, 10.955], [2.5, 8.381, 8.444], [2.096, 2.129, 6.78], [8.59, 2.023, 6.581], [5.408, 6.016, 11.89], [5.71, 4.23, 5.807], [5.738, 3.947, 9.072], [0.475, 4.559, 11.05], [9.388, 4.217, 11.543], [7.476, 0.882, 11.36], [1.554, 4.859, 12.217], [1.685, 7.072, 7.908], [0.053, 6.23, 6.17], [9.991, 10.393, 6.297], [1.025, 9.971, 6.523], [6.647, 4.979, 11.981], [6.66, 10.376, 8.759], [6.28, 5.552, 6.594], [3.852, 8.416, 7.563], [5.303, 1.534, 5.506], [3.381, 3.003, 6.354], [5.571, 2.79, 7.933], [1.128, 8.597, 5.694], [2.857, 1.752, 16.975], [5.718, 0.02, 5.954], [2.946, 6.941, 5.603], [1.741, 1.997, 19.328], [8.624, 8.724, 17.58], [6.971, 8.575, 21.277], [8.763, 2.732, 15.479], [6.894, 7.448, 17.389], [6.969, 3.328, 21.278], [3.378, 4.468, 17.618], [8.722, 3.002, 23.089], [8.721, 8.253, 23.09], [5.219, 4.442, 21.572], [3.542, 7.472, 17.326], [1.811, 9.899, 19.325], [10.407, 0.837, 18.988], [10.47, 8.576, 21.273], [1.728, 0.56, 23.037], [8.72, 9.691, 21.564], [1.65, 3.369, 17.855], [3.443, 0.842, 19.018], [8.742, 3.308, 17.419], [10.473, 0.601, 21.082], [5.222, 0.56, 23.036], [3.468, 3.329, 21.279], [4.334, 0.592, 14.95], [10.449, 9.934, 17.566], [5.222, 9.69, 21.564], [1.723, 7.188, 19.099], [1.718, 3.0, 23.097], [7.159, 4.713, 17.461], [8.667, -0.515, 19.382], [6.97, 5.852, 21.087], [3.47, 7.106, 22.668], [8.783, 4.71, 19.417], [3.47, 1.853, 22.664], [5.426, 3.584, 17.559], [10.471, 1.855, 22.665], [2.563, 7.307, 12.398], [1.654, 8.668, 17.687], [1.716, 8.253, 23.091], [1.72, 4.44, 21.571], [10.422, 6.034, 18.952], [5.195, 3.761, 15.656], [3.473, 0.606, 21.076], [6.864, 9.956, 17.502], [3.474, 6.035, 18.963], [5.216, 3.0, 23.092], [7.056, 6.062, 18.968], [5.284, 8.589, 17.904], [10.474, 3.325, 21.278], [8.713, 0.563, 23.034], [1.655, 4.69, 19.454], [1.726, 5.812, 23.04], [1.719, 9.692, 21.563], [10.484, 7.457, 17.288], [3.475, 5.856, 21.084], [3.469, 8.58, 21.282], [10.47, 5.852, 21.087], [8.722, 5.812, 23.042], [10.525, 4.647, 17.399], [6.919, 0.862, 18.912], [6.969, 0.602, 21.078], [5.222, 8.25, 23.09], [6.971, 7.104, 22.669], [6.915, 2.162, 17.282], [8.695, 1.981, 19.022], [10.471, 7.108, 22.666], [5.28, 4.744, 19.362], [5.206, 7.212, 19.312], [6.968, 1.855, 22.662], [8.722, 4.442, 21.569], [5.221, 5.809, 23.046], [3.768, -0.475, 17.403], [5.184, -0.546, 19.469], [8.762, 7.241, 19.098], [4.126, 1.817, 10.396], [10.21, 0.577, 15.292], [0.766, 6.439, 15.657], [1.364, 8.645, 13.984], [9.112, 3.504, 13.613], [8.83, 9.132, 15.635], [4.392, 5.822, 15.718], [10.576, 2.101, 17.346], [2.311, 5.699, 14.562], [6.312, 1.954, 14.697], [5.054, 1.988, 18.928], [7.788, 9.255, 13.91]]}, "run_times": ["melt and quench of 2 cells with the learned potential PET-MAD, 64 runs (157 atoms): 2,708 to 5,599 s each on 4 vCPUs (AMD EPYC, Intel Xeon).", "r²SCAN relaxation, 125 runs (157 atoms): 108 to 845 s each on 16 vCPUs (AMD EPYC, Intel Xeon).", "HSE06 single point, 4 runs (157 atoms): 424 to 968 s each on 16 vCPUs (AMD EPYC, Intel Xeon)."]}